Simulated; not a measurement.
{"formula": "CaFeO2", "space_group": "P-42_1m", "property": "refractive index and optical absorption", "method": {"name": "r²SCAN+U by independent particles, moved to HSE06's gap, without excitons, local fields, phonons or spin–orbit coupling", "program": "dft", "known_error": "We have no test on magnets, and in our tests on 54 other crystals with direct gaps over 1.2 eV, it missed the refractive index measured below the gap by 3% on average."}, "notes": ["In a magnet one shift for all transitions is crude, and those within an ion's own shell, which colour many such crystals, are missing.", "The onsets share the error of HSE06's gap. In our tests on 44 magnetic insulators of 3d metals, HSE06 missed the measured gap, mostly an edge of absorption, by 0.7 eV on average, and was usually too wide.", "The remaining notes are on the crystal's structure and ground state.", "In our tests on oxides, the gap in r²SCAN with a U missed measured ones by 0.5 eV on average, and was about as often too wide as too narrow.", "r²SCAN+U can choose the wrong magnetic order, or give one to a crystal that really has none."], "caution": "The crystal's structure or ground state is in some doubt; see the notes after the results.", "structure": {"cell": {"a": 5.507, "c": 3.379}, "sites": [["Ca", "2c", 0, 0.5, 0.4164], ["Fe", "2a", 0, 0, 0], ["O", "4e", 0.222, 0.722, 0.8883]], "relaxed_in": "r²SCAN+U (U = 2.5 eV on Fe)", "starting_structure": "a calculated one from the Materials Project"}, "values": {"refractive_index_at_long_wavelengths": 2.08, "electronic_permittivity": 4.34, "refractive_index_at_589_nm": 2.18, "refractive_index_at_589_nm_by_polarisation": {"across c": 2.13, "along c": 2.26}, "birefringence_at_long_wavelengths": 0.078, "birefringence_at_589_nm": 0.131, "abbe_number": 14, "onset_of_direct_absorption_at_1_per_μm_eV": 2.91, "onset_above_band_gap_eV": 0.1, "onset_of_direct_absorption_at_10_per_μm_eV": 4.06, "direct_absorption_at_589_nm_per_μm": 0, "efficiency_of_an_ideal_solar_cell_0.5_μm_thick_by_direct_absorption_percent": 5.4}, "ground_state": {"method": "r²SCAN+U", "program": "dft", "energy_above_hull_meV_per_atom": 35, "magnetic_order": "antiferromagnetic"}, "notes_on_the_results": {"notes": ["Every transition is moved up by 0.51 eV, which makes the least direct gap 2.89 eV, as in HSE06. The band gap in HSE06 is 2.81 eV, and without phonons nothing is absorbed between the two.", "The transition across r²SCAN+U's least direct gap is allowed: its Kane energy 2|p|²/m is 1.23 eV, as a mean over polarisations (0.00 across c and 3.7 along c).", "Some polarisation reaches 1 per μm at 2.89 eV, and at 3.74 eV all of them do, a spread of 0.84 eV. By axis, it is first reached at 3.74 eV across c and 2.89 eV along c.", "Up to 10 eV, the mean ε₂, smoothed, has peaks of 5.8 at 5.7 eV, 4.1 at 7.5 eV and 4.1 at 8.8 eV.", "Sunlight (AM1.5G) offers 3.0 mA/cm² above the band gap of 2.81 eV, of which a film 500 nm thick on a mirror, with no reflection at its front, absorbs 2.3 by direct transitions. With only the radiative loss of a perfect absorber with that gap, a film's efficiency would be 5.4%.", "The remaining notes are on the crystal's structure and ground state.", "The lowest calculated mixture of competing phases rests on the fitted energy of Fe, with which that metal's compounds are usually off by 0.1 eV for each of its atoms, and seldom by over 0.3. Alloys and other metal-rich compounds of Fe are left out in r²SCAN+U, and one of them might lower the mixture."]}, "run_times": {"this_property": ["HSE06 single point with band energies (16 atoms, 32 k-points, bands at 1 k-point, spin-polarised): 32 s on 16 vCPUs (AMD EPYC).", "r²SCAN+U single point with independent-particle optics, 2 runs (16 atoms, 192 k-points, spin-polarised): 61 s (1 k-point for the optics, 63 empty bands) and 37 min (86 empty bands) on 4 vCPUs (AMD EPYC).", "Together these used 2.7 vCPU-hours."]}}